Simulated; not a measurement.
{"formula": "Cs3Al2Sb3", "space_group": "P2_1/m", "property": "point defect", "of": {"defect": "Al on Sb's site", "site": ["Sb", "2e", 0.3171, 0.25, 0.4629]}, "method": {"name": "DD-RSH-CAM supercell at one k-point, with the atoms held where r²SCAN+rVV10 left them after a search in PBEsol, and corrected for its size", "program": "Our DFT code for the hybrid's energies, with VASP 6.6.1 for the search and the defect's orbitals, our DFT code for the band gap and the permittivities, and pydefect 0.10.1 for the correction", "known_error": "This sort of defect wasn't checked systematically, but donors' levels deeper than 0.1 eV were 0.4 eV from measured ones on average, and anion vacancies' 0.2 eV. Those checks against measurement, and any on this hybrid's levels in the notes, took its energies from VASP, and weren't repeated with our DFT code's, which are used here."}, "notes": ["Charges from +2 to −2 were calculated, in a supercell of 48 atoms whose images lie 10.7 Å apart. There, at one mean-value k-point, away from Γ, VASP relaxed 16 defect structures with PBEsol, and then, with r²SCAN+rVV10, the best at each charge that the defect held. A relaxation stops, often at its first step in the second functional, once it is predicted to gain under 4 meV more in the first or 8 meV in the second, and that gain is counted. One that runs out of steps may have up to 50 meV left. The size correction (after Kumagai and Oba) uses a static permittivity of 9.7 to 15.3 by axis. Of three sites it is on the one that is lowest at a charge of −2, by 0.46 and 0.49 eV in PBEsol. Its other charges were started only there, and on another site its levels may differ.", "Only the nearest neighbours are listed, so longer bonds may be left out.", "The remaining notes are on the crystal's structure and ground state.", "Without spin–orbit coupling, a narrow gap in r²SCAN+rVV10 of a compound of Sb, Te, Hg or Tl can be too wide as well as too narrow."], "caution": "Some of these results are doubtful; see the notes after them.", "structure": {"cell": {"a": 8.562, "b": 6.374, "c": 11.609, "beta": 109.52}, "sites": [["Cs", "2e", 0.0352, 0.25, 0.1455], ["Cs", "2e", 0.3499, 0.25, 0.9416], ["Cs", "2e", 0.9632, 0.25, 0.5973], ["Al", "4f", 0.4886, 0.4992, 0.3476], ["Sb", "2e", 0.3171, 0.25, 0.4629], ["Sb", "2e", 0.6812, 0.25, 0.2682], ["Sb", "2e", 0.718, 0.25, 0.8219]], "relaxed_in": "r²SCAN+rVV10", "starting_structure": "a guess, made by putting other elements into another crystal's structure, and relaxing or resizing it with learned potentials"}, "values": {"host_band_gap_eV": 1.45, "stable_charges": [2, 1, 0, -1, -2], "transition_levels": [{"charges": "+2/+1", "above_valence_band_eV": 0.44, "below_conduction_band_eV": 1.01}, {"charges": "+1/0", "above_valence_band_eV": 0.54, "below_conduction_band_eV": 0.92}, {"charges": "0/-1", "above_valence_band_eV": 1.19, "below_conduction_band_eV": 0.27}, {"charges": "-1/-2", "above_valence_band_eV": 1.34, "below_conduction_band_eV": 0.11}]}, "ground_state": {"method": "r²SCAN+rVV10", "program": "our DFT code", "energy_above_hull_meV_per_atom": 0, "magnetic_order": "none"}, "notes_on_the_results": {"notes": ["VASP then ran DD-RSH-CAM on six of the defect's structures and on the perfect cell, with the atoms held. Those are the states that were stable in r²SCAN or might become so, and the hybrid hasn't tested any other charge. The valence-band top is the perfect cell's highest level, moved by r²SCAN's step from its k-point to the true top, and the gap of 1.5 eV is DD-RSH-CAM's by our DFT code. These values leave out spin–orbit coupling, which narrows the ground state's gap by 0.02 eV. DD-RSH-CAM's share of exact exchange falls from 100% at short range to 14% at long range, which is the inverse of the crystal's electronic permittivity, and is half way between at 0.4 Å. Our DFT code then ran each of VASP's DD-RSH-CAM supercells again, with its own PAW files, starting from VASP's spins, and sought no other spin. The hybrid's energies and forces, the potentials for its size corrections and the perfect cell's levels are all our DFT code's. VASP's runs give only the shapes and heights of the defect's orbitals, which decide whether a state counts, and the atoms' shares of the spin.", "As the Fermi level rises through the gap, the defect's charge goes from +2 to +1, then 0, then −1, then −2. (+2/+1) lies 0.44 eV above the valence-band top and 1.01 eV below the conduction-band bottom. (+1/0) lies 0.54 eV above the valence-band top and 0.92 eV below the conduction-band bottom. (0/−1) lies 1.19 eV above the valence-band top and 0.27 eV below the conduction-band bottom. (−1/−2) lies 1.34 eV above the valence-band top and 0.11 eV below the conduction-band bottom.", "Counting from the valence-band top, the study from r²SCAN+rVV10's energies, in HSE06's gap of 1.3 eV, has (+2/+1) at 0.24 eV; (+1/0) at 0.46 eV; (0/−1) at 0.94 eV. That puts (+2/+1) 1.02 eV, (+1/0) 0.80 eV and (0/−1) 0.32 eV below HSE06's conduction-band bottom.", "At a charge of −2, it has 4 Al at 2.63 Å and 2 Cs at 3.55 to 3.71 Å, where Sb had 4 Al at 2.78 Å and 2 Cs at 3.67 to 3.84 Å. At a charge of −1, with one unpaired electron and 40% of the atoms' spin on one Al, it has 4 Al at 2.63 Å and 2 Cs at 3.66 to 3.86 Å, where Sb had 4 Al at 2.78 Å and 2 Cs at 3.67 to 3.84 Å. At a charge of 0, it has 4 Al at 2.58 to 2.70 Å, where Sb had 4 Al at 2.78 Å and 2 Cs at 3.67 to 3.84 Å (of which 2 Cs are now 3.91 to 4.09 Å away), and lies 0.6 Å off the site. At a charge of +1, with one unpaired electron and 55% of the atoms' spin on one Al and one Sb, it has 4 Al at 2.61 to 2.76 Å and 1 Sb at 3.06 Å, where Sb had 4 Al at 2.78 Å and 2 Cs at 3.67 to 3.84 Å (of which 2 Cs are now 4.01 to 4.21 Å away), and lies 0.7 Å off the site. At a charge of +2, it has 4 Al at 2.68 Å and 2 Sb at 3.15 to 3.18 Å, where Sb had 4 Al at 2.78 Å and 2 Cs at 3.67 to 3.84 Å (of which 2 Cs are now 4.39 to 4.61 Å away), and lies 1.1 Å off the site.", "That near the conduction-band bottom, and at so high a charge, (−1/−2) may not lie in the gap at all, given the error of the correction for the cell's size.", "The charges +1 and −1 are stable by 0.08 eV at most, which is within this method's error, so they may not all be stable."]}, "run_times": {"this_property": ["Our DFT code, r²SCAN DFPT permittivity and Born charges with their ground state (16 atoms, 36 k-points, further k-points of its own for the field's response): 4.1 min on 16 vCPUs (Intel Xeon).", "Our DFT code, RPA@r²SCAN dielectric matrix at one q-point with its ground state (16 atoms, 2 k-points, 2,491 empty bands, 100 eV screening cutoff): 90 s on 16 vCPUs (AMD EPYC).", "Our DFT code, DD-RSH-CAM single point (16 atoms, 24 k-points): 74 s on 32 vCPUs (AMD EPYC).", "Our DFT code, DD-RSH-CAM's screened stand-in single point with band energies (16 atoms, 24 k-points, bands at 3 k-points): 99 s on 32 vCPUs (AMD EPYC).", "Our DFT code, r²SCAN single point (16 atoms, 18 k-points): 5 s on 4 vCPUs (AMD EPYC).", "Our DFT code, r²SCAN single point (16 atoms, 72 k-points): 6 s on 16 vCPUs (AMD EPYC).", "Our DFT code, r²SCAN single point with band energies, 2 runs (16 atoms, 18 k-points): 6 s (bands at 27 k-points) and 8 s (bands at 56 k-points) on 16 vCPUs (AMD EPYC).", "Our DFT code, r²SCAN single point with band energies (16 atoms, 36 k-points, bands at 4 k-points): 10 s on 4 vCPUs (AMD EPYC).", "Our DFT code, HSE06 single point with band energies (16 atoms, 24 k-points, bands at 4 k-points): 1.8 min on 32 vCPUs (AMD EPYC).", "Our DFT code, r²SCAN DFPT Γ-point phonons, permittivity and Born charges with their ground state (16 atoms, 36 k-points, further k-points of its own for the field's response): 71 s on 16 vCPUs (AMD EPYC).", "pydefect, finite-size charge corrections, 33 runs: 1 to 5 s each on 4 vCPUs (AMD EPYC), summing to 77 s.", "Our DFT code, DD-RSH-CAM single point of a supercell, 7 runs (48 atoms, 1 k-point): from 76 s to 3.9 min (spin-polarised) on 4 vCPUs (Intel Xeon), summing to 16 min.", "Its runs, timed or not, include those on the perfect crystal, and the semilocal search for the defect's structures."]}}